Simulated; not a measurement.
{"step": "CCHCHCO* → CHCHC* + CO*", "face": "Rh(211)", "about": "Part of a network of reactions for the thermal atomic layer deposition of Rh on itself. The slab was cut from the crystal at rev-vdW-DF2's lattice (a = 3.811 Å), and is 8.4 Å thick, with its lowest 50% of atoms held. It has (111) terraces three atoms wide, between (100) steps. In rev-vdW-DF2's tests of this slab with Cl, CO and an adatom, a finer k-mesh than the energies' moved an energy of adsorption by up to 0.02 eV (1.3%), a wider cell (where the site was the same) by 0.006 eV (0.4%), and more held layers by 0.03 eV (1.7%), where the percentages are of those energies' mean size. The clean slab has no moment in rev-vdW-DF2, but r²SCAN+rVV10 has a magnetic state that is 2 meV an atom lower, which isn't used.", "method": "Plane-wave PAW DFT in our DFT code. rev-vdW-DF2 made the structures and vibrations, from starts that learned potentials proposed, and r²SCAN+rVV10, optB88-vdW and RPBE are single points on those structures. optB88-vdW is close kin to rev-vdW-DF2, so their agreement shows little, and RPBE has no dispersion, so it binds large fragments too weakly. A star marks what is adsorbed. Each fragment is alone in its cell on a clean face, where a film that grows is crowded and rough. Energies are electronic, with no zero-point energy unless they say so. The slab is Rh72, with its lowest 36 atoms held, in a cell of 1.07 nm² by 25 Å, with a dipole correction. Its k-mesh is 2×2 shifted for structures and 3×3 for energies, which are extrapolated from a Gaussian smearing of 0.2 eV. Each energy had a search for lower electronic states. rev-vdW-DF2's also tested for a magnet, and the other methods have spin only where it found one. Wavenumbers are with the slab held still, so by the reduced mass the stretch of a bond to one of its atoms is too low, by up to about half where that atom is much the lighter. Reactants and products are each at their lowest found, and apart, from runs that aren't among those timed here. Atoms count as bonded within 1.22 times the sum of their covalent radii plus 0.1 Å, and hollows of different stacking aren't told apart.", "search": "The learned potential PET-MAD began 18 scans and 40 guesses with the bonds half made, and refined the lowest, which it also tried at 24 other places. Another learned potential climbed from 32 copies of the lowest tops. DFT tried 2 of the lowest paths, and a lower one may exist. Moves between sites and conformers are taken to be faster than the step. One calculator jumped between all these structures, which is the likely cause of any warning on its trajectory's energy.", "known_errors": ["Against 15 barriers of small molecules on Ru, Rh, Ir and NiAl, derived from measurements (three are those of functionals that match molecular beams, one of them RPBE), the mean absolute error was 0.41 eV (46% of the mean size) in rev-vdW-DF2, 0.50 (55%) in r²SCAN+rVV10, 0.35 (39%) in optB88-vdW and 0.16 (18%) in RPBE. On average rev-vdW-DF2 put the 7 from the gas 0.56 eV (77%) too low, the 5 splittings on the surface 0.29 eV (31%) too low and the 3 recombinations 0.28 eV (22%) too high. In rev-vdW-DF2, 29 differences between them of over 0.2 eV (0.87 on average) were 58% off, and 86% had the right sign. So rev-vdW-DF2 missed our pass mark (0.2 eV and 25%, with differences under 50% off and 85% right in sign). RPBE met it. Trends between faces are barely tested. No measured case had a halogen, a precursor or a large ligand, or was on Mo or a silicide.", "A random 162 steps were searched again on PET-MAD alone, about three times as hard and from another seed. In rev-vdW-DF2 its top was over 0.1 eV lower (about 14% of a typical barrier) in 24, and that much higher in 11. Only 10 of the lower ones were converged saddles that lead to the products, and those were at most 0.5 eV lower.", "As a test of the program alone, VASP made r²SCAN+rVV10 single points on the same structures for 1099 steps of smaller fragments without spin. Its barriers differed from our DFT code's by a mean 0.004 eV (0.6% of their mean size), and by at most 0.03."], "outcome": "The top is a saddle that was converged on DFT's forces, with a negative curvature along its mode. DFT relaxations from its two sides gave the structures before and after it. Those could stop at 0.05 eV/Å, so either may be a shelf and no true minimum.", "top_above_the_reactants_eV": {"rev-vdW-DF2": 0.23, "r²SCAN+rVV10": 0.21, "optB88-vdW": 0.22, "RPBE": -0.13, "range": "0.36 eV, 182% of their mean size (0.02 eV without RPBE)"}, "reaction_energy_eV": {"rev-vdW-DF2": -1.01, "r²SCAN+rVV10": -1.1, "optB88-vdW": -1.05, "RPBE": -1.38, "range": "0.37 eV, 33% of their mean size (0.09 eV without RPBE)", "signs": "agree"}, "rates": {"about": "By transition-state theory, at kT/h over the highest in free energy of the top and the two sides, with no tunnelling, diffusion or count of equivalent paths. Where two fragments meet, a constant is per site, and is to be multiplied by both coverages. The adsorbate's atoms vibrate harmonically on a rigid slab, with imaginary modes and those under 50 cm⁻¹ raised to that, which understates the entropy of what is loosely bound.", "°C": [200, 300, 400], "forward": {"rev-vdW-DF2_zero_point_change_to_the_top_eV": -0.02, "rev-vdW-DF2_prefactor_over_the_top_at_300_°C_per_s": "4.0e+13", "log10_rate_constant_per_s": {"rev-vdW-DF2": [11.3, 11.8, 12.1], "r²SCAN+rVV10": [11.5, 11.9, 12.2], "optB88-vdW": [11.4, 11.8, 12.2], "RPBE": [13.0, 13.1, 13.1], "range": [1.7, 1.3, 1.0], "range_without_RPBE": [0.2, 0.1, 0.1]}}, "backward": {"rev-vdW-DF2_zero_point_change_to_the_top_eV": 0.01, "rev-vdW-DF2_prefactor_over_the_top_at_300_°C_per_s": "4.0e+12", "log10_rate_constant_per_s": {"rev-vdW-DF2": [-0.6, 1.7, 3.3], "r²SCAN+rVV10": [-1.4, 1.0, 2.7], "optB88-vdW": [-1.0, 1.4, 3.0], "RPBE": [-3.0, -0.3, 1.5], "range": [2.4, 2.0, 1.8], "range_without_RPBE": [0.8, 0.7, 0.6]}}}, "in_rev-vdW-DF2": {"apart": {"CCHCHCO*": "C to 3 Rh; C to 1 Rh (×2); C to 2 Rh; O to 1 Rh", "CHCHC*": "C to 3 Rh; C to 1 Rh; C to 2 Rh", "CO*": "C to 2 Rh"}, "along_the_path": {"before": {"eV_against_the_top_on_the_structures_mesh": -0.18, "parting_C4–C6_Å": 1.49, "bonded": "C to 3 Rh; C to 1 Rh (×2); C to 2 Rh"}, "top": {"eV_against_the_top_on_the_structures_mesh": 0.0, "parting_C4–C6_Å": 1.77, "bonded": "C to 3 Rh; C to 1 Rh (×2); C to 2 Rh"}, "after": {"eV_against_the_top_on_the_structures_mesh": -1.15, "parting_C4–C6_Å": 2.8, "bonded": "C to 3 Rh; C to 1 Rh; C to 2 Rh (×2)"}}, "at_the_top": {"bonds_to_the_slab_Å": {"C1–Rh(s)": [1.97, 2.01, 2.02], "C2–Rh(s)": [2.29], "C4–Rh(s)": [2.14, 2.18], "C6–Rh(s)": [1.86]}, "own_bonds_Å": {"C1–C2": 1.44, "C2–H3": 1.1, "C2–C4": 1.43, "C4–H5": 1.1, "C4–C6": 1.77, "C6–O7": 1.18}, "bader_charge_e": -0.56, "bader_charges_e": {"C1": -0.32, "C2": -0.05, "H3": 0.07, "C4": -0.21, "H5": 0.08, "C6": 0.94, "O7": -1.08}, "work_function_eV": {"clean": 5.15, "with_it": 5.1}, "d_band_centre_of_the_bonded_atoms_when_clean_eV": -1.76, "largest_move_of_a_slab_atom_Å": 0.18, "wavenumbers_cm-1": "406i 51 139 265 311 346 372 431 444 475 542 662 781 870 1016 1129 1186 1306 1848 3014 3031", "structure_Å": "C1 0.00 0.00 0.11; C2 -0.88 -0.28 1.22; H3 -1.19 0.57 1.85; C4 -1.21 -1.61 1.62; H5 -1.79 -1.78 2.54; C6 0.14 -2.74 1.85; O7 0.79 -2.80 2.83; Rh(s) -1.24 0.53 -1.39; Rh(s) 0.87 -1.20 -1.25; Rh(s) 1.22 1.37 -0.59; Rh(s) -2.65 -1.20 0.09; Rh(s) -0.49 -3.03 0.13"}}, "notes": ["In RPBE the top lies below the reactants or the products, so the barrier is only the rise to the higher of those."], "run_times": ["a search for a fragment's poses with the learned potential PET-MAD (79 atoms): 636 s on 16 vCPUs (Intel Xeon).", "a search for a step's saddles with the learned potential PET-MAD (79 atoms): 530 s on 16 vCPUs (AMD EPYC).", "rev-vdW-DF2 search for a saddle and its ends in our DFT code, with the learned potential PET-MAD choosing the steps (79 atoms): 717 s on 16 vCPUs (Intel Xeon).", "rev-vdW-DF2 relaxation of a slab in our DFT code (72 atoms): 34 s on 16 vCPUs (AMD EPYC).", "rev-vdW-DF2 single point on a slab in our DFT code, with a search for lower electronic states, 3 runs (72 to 79 atoms): 25 to 1,268 s each on 16 vCPUs (AMD EPYC, Intel Xeon).", "r²SCAN+rVV10 single point on a slab in our DFT code, with a search for lower electronic states, 2 runs (72 to 79 atoms): 122 to 594 s each on 16 vCPUs (AMD EPYC, Intel Xeon).", "optB88-vdW single point on a slab in our DFT code, with a search for lower electronic states, 2 runs (72 to 79 atoms): 38 to 64 s each on 16 vCPUs (AMD EPYC).", "RPBE single point on a slab in our DFT code, with a search for lower electronic states, 2 runs (72 to 79 atoms): 29 to 199 s each on 16 vCPUs (AMD EPYC, Intel Xeon).", "searches for saddles and their ends with a learned potential, and not DFT (79 atoms): 25 s on one shared H100.", "rev-vdW-DF2 force constants of an adsorbate by finite differences in our DFT code, 2 runs (79 atoms): 435 to 526 s each on 16 vCPUs (AMD EPYC)."]}